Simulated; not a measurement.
{"formula": "Mg2PdAg5", "space_group": "Pbam", "property": "optical response and colour of a metal", "method": {"name": "r²SCAN", "program": "dft", "known_error": "In our tests on 21 metals, its reflectance near 633 nm missed the measured one by 4 percentage points in the median, but by 19 to 28 in copper, TiN and AuAl₂, and in an earlier test by 38 in VN."}, "notes": ["The spectrum is that of independent particles, without local fields or spin–orbit coupling. The free electrons' damping isn't calculated, but taken as 0.1 eV. The transitions between bands are smeared by 0.1 eV, and their lifetimes, which would smooth peaks and dips, are left out.", "A reflectance is a flat surface's at normal incidence, and the colour is that of its mirror reflection in daylight. They and ε are means over polarisations. The film is free-standing and has that mean ε, and the sunlight is AM1.5G. The sphere is far smaller than the wavelength, and a value for a range is a mean over photon energy. The dip is the lowest clear local minimum from 390 to 750 nm, and its place is only rough.", "r²SCAN puts the filled d bands of Ag too high, so any transitions from them begin too low, in a true metal by some tenths of an eV.", "The lowest plasmon is taken as the first energy at which ε₁ rises through zero with an ε₂ under 2, or under 5 if that zero is sharp. The strongest peak of energy loss can lie far higher."], "structure": {"cell": {"a": 5.822, "b": 11.632, "c": 4.011}, "sites": [["Mg", "4g", 0.2259, 0.1169, 0], ["Pd", "2b", 0, 0, 0.5], ["Ag", "2d", 0, 0.5, 0.5], ["Ag", "4g", 0.2378, 0.3724, 0], ["Ag", "4h", 0.0172, 0.7498, 0.5]], "relaxed_in": "r²SCAN", "starting_structure": "a calculated one from the Alexandria database"}, "values": {"unscreened_plasma_energy_of_free_electrons_eV": 6.86, "least_unscreened_plasma_energy_over_polarisations_eV": 6.5, "polarisation_of_plasmon_and_onset": "none, as they are those of the mean ε", "lowest_plasmon_eV": 7.54, "interband_onset_eV": null, "reflectance_percent": {"450 nm": 47, "550 nm": 79, "633 nm": 87, "650 nm": 87}, "permittivity_at_633_nm": {"ε1": -15, "ε2": 4.5}, "dip_in_reflectance": {"wavelength_nm": 430, "reflectance_percent": 40}, "interband_ε2": {"0.5 eV": 104, "0.75 eV": 26, "1 eV": 12, "1.25 eV": 7.4, "1.5 eV": 5.3, "2 eV": 3.6, "3 eV": 7.2, "5 eV": 3.9}, "plasmonic_quality_−ε1/ε2_at_633_nm": 3.2, "colour_CIELAB": {"L*": 91, "a*": -2, "b*": 26, "C*": 26}, "sunlight_absorbed_by_an_opaque_piece_percent": 18, "daylight_through_a_10_nm_film_percent": 54, "width_of_hyperbolic_range_eV": 0.0, "absorption_of_a_small_sphere_in_water_um2_per_um3": {"400 to 700 nm": 34, "700 to 1350 nm": 1.4}, "mean_interband_ε2_from_800_to_2500_nm": 21}, "ground_state": {"method": "r²SCAN", "program": "dft", "energy_above_hull_meV_per_atom": 27, "magnetic_order": "none"}, "notes_on_the_results": {"notes": ["The free electrons' plasma energy is 6.86 eV (6.5 along a, 6.9 along b and 7.2 along c). With the transitions between bands, the lowest plasmon lies at 7.54 eV, where the mean ε₁ rises through zero and ε₂, with the free electrons' part, is 1.8. By axis, the lowest plasmons are: 7.58 eV along a, 7.55 eV along b and 7.49 eV along c.", "Up to 8 eV, the mean ε₂ of the transitions between bands has a local peak of 8.1 at 3.2 eV. It is already over 1 at 0.3 eV, the lowest energy that is looked at, so no onset is given. A clear window, in which it stays under 1 just above the plasmon, is looked for only where the plasmon lies under 5 eV.", "At 633 nm, depending on the polarisation, it reflects 84% along a, 87% along b and 89% along c, a contrast of 4 points by the unrounded values.", "Between 0.5 and 5 eV, a small sphere of it in water absorbs with its most prominent peak at 2.67 eV, where its cross-section for each volume is 63 μm² per μm³ and ε is −3.7 + 3.9i for the polarisation that absorbs most. By 5 eV that cross-section has risen further, to 104. The sphere's plasmon needs ε₁ near −3.5 and a small ε₂.", "From 7.49 eV to 7.57 eV, ε₁ is negative for one polarisation and positive for another. But to count as hyperbolic it has to be larger in size than ε₂ in both, and no such range is 0.05 eV wide. Within that stretch it comes nearest at 7.53 eV, where ε is −0.04 + 1.9i along a, −0.01 + 1.9i along b and 0.03 + 1.8i along c."]}, "run_times": {"this_property": ["r²SCAN single point with independent-particle optics (16 atoms, 216 k-points, 227 bands, k·p interpolation between the k-points): 3.7 min on 4 vCPUs (AMD EPYC)."]}}